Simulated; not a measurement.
{"subject": "Diffusion of one Ti adatom on Cu(100) under 3% of biaxial tension", "series": ["Adatoms on Cu(100) under 3% of biaxial tension, in which the adatom changes", "Ti adatoms on Cu(100), under strain, in which the biaxial strain changes"], "substrate": "The cell has Cu₈₀ and one adatom, in 10.37 × 10.37 Å at 90°, and is 22.6 Å high. It was cut from the fcc crystal (a = 3.561 Å in r²SCAN+rVV10), with close-packed rows along x, and its lowest 32 atoms are held. The clean slab was relaxed in each semilocal method, also from one random shake, which found nothing lower by over 0.02 eV. No other reconstruction was tried, whatever the real face does.", "method": {"r²SCAN+rVV10": "Plane-wave PAW in the DFT code, with a cutoff of 450 eV (the middle of a smooth one), 3 × 3 k-points centred on Γ, Gaussian smearing of 0.15 eV extrapolated to zero, and a dipole correction. Spin is collinear, with a free moment. Each site and saddle is converged to 0.03 eV/Å on DFT's own forces, and each saddle's DFT curvature along its path is negative or nearly zero, unless a doubt says otherwise. Forces had an SCF tolerance of 1e-6 eV an atom, which is looser than the default. Each energy had the default, and the program's search for lower electronic states.", "PBEsol": "Converged in the same way at its own lattice constant (+0.1%), with a cutoff of 420 eV. Its points began at r²SCAN+rVV10's, and it had no search of its own for other sites or paths.", "RPBE": "Converged in the same way at its own lattice constant (+3.2%), with a cutoff of 420 eV. Its points began at r²SCAN+rVV10's, and it had no search of its own for other sites or paths.", "search": "The learned potential PET-MAD-S v1.6.0 and then PET-OMat-S v1.0.0, corrected to this case's 20 r²SCAN+rVV10 points, proposed the structures. From 5 unlike places it found 1 site and traced 1 path between sites, and 2 exchanges with one surface atom, of which DFT followed the lowest if it came within about 0.6 eV of the hops. Every energy here is DFT's, but which sites a saddle joins, and the stability of each point in other directions, rest on that corrected potential.", "left_out": "The energies have no zero-point or thermal part, and no spin–orbit coupling. The cell is neutral, and the surface has no defects but those named."}, "known_errors": ["No measurement on a strained, capped, alloyed or partly covered metal was compared. Against 87 measured barriers on flat faces, mostly of metals, r²SCAN+rVV10's median error is 26% (0.08 eV), more often too high than too low, which misses our mark of 20%. Between cases that share an adatom or a substrate and differ by over 0.1 eV, it has the right order in 169 of 186 pairs, with a mean error of 47% of the mean difference. The measurements have errors too, and those of different laboratories sometimes differ severalfold. On the 67 that all three have, the median errors are 25% in r²SCAN+rVV10, 26% in PBEsol and 19% in RPBE.", "Against 26 measured adsorption energies of metal atoms, nearly all on metals, r²SCAN+rVV10's median error is 26% (0.53 eV; always guessing the measured median gives 15%), and it binds too strongly in 21. That misses our mark of 10%.", "A harder search from other starts, begun on another potential, was made for 24 random cases of this sort. It changed none of 31 barriers by over 0.03 eV, and 2 more had a value in only one of the searches. Rearranged structures are only met by chance, and it met one over 0.1 eV below the usual search's lowest in 1 of those cases. In one its lowest site was 1.6 eV (20%) higher.", "In 15 random cases on flat metals, two more layers with a finer k-mesh and more vacuum changed barriers by a mean of 0.01 eV (2% of their mean size) and at most 0.03 eV, and adsorption energies by a mean of 0.04 eV (1% or less of their mean size) and at most 0.14 eV. In 1 case the larger cell gave no barrier. In one more the two cells' lowest sites were unlike structures, 2.8 eV apart.", "In 11 random cases on flat metals, a wider cell changed barriers by a mean of 0.01 eV (3% of their mean size) and at most 0.07 eV, and adsorption energies by a mean of 0.04 eV (1% of their mean size) and at most 0.11 eV. In one more the two cells' lowest sites were unlike structures, 1.1 eV apart."], "meanings": "An adsorption energy is from the clean slab and the free atom, and is negative where the atom binds. A barrier for hopping is the highest saddle on the lowest route that was found from the adatom's lowest site to a copy of it, less that site's energy. A structure counts as rearranged, and not as a site, if an atom of the slab has left its place, or if the adatom lies over 2 Å below where it would touch the slab from above (by covalent radii). In an exchange the adatom takes a surface atom's place, and that atom becomes the adatom. Its barrier also counts from the lowest site.", "energies_eV": {"barrier for hopping, in the easiest direction": {"r²SCAN+rVV10": 0.411, "PBEsol": 0.575, "RPBE": 0.468}, "barrier for exchange with a surface atom": {"r²SCAN+rVV10": 0.521, "PBEsol": 0.396, "RPBE": 0.314}, "adsorption energy": {"r²SCAN+rVV10": -3.504, "PBEsol": -4.216, "RPBE": -3.161}}, "agreement_between_methods": ["The barrier for hopping spans 0.164 eV among these 3 methods, or 34% of their mean size.", "The adsorption energy spans 1.055 eV among these 3 methods, or 29% of their mean size.", "Of the easiest hop and exchange, the easiest hop is lower in r²SCAN+rVV10, while exchange is lower in PBEsol and RPBE.", "They agree on the sign of each energy that more than one of them gives."], "rates_per_second": {"about": "At 25, 100, 250 and 400 °C, for crossing one copy of that saddle from the site that its barrier counts from, by transition-state theory with no tunnelling or recrossing. Every method takes r²SCAN+rVV10's prefactors, which treat the adatom alone, on a held slab, as a quantum harmonic oscillator. The prefactors haven't been checked against measurements, and an error of 0.1 eV in a barrier changes a rate 49-fold at 25 °C and 5.6-fold at 400 °C.", "hopping, in the easiest direction": {"prefactor": "3.4e12, 3.4e12, 3.4e12, 3.4e12 (from vibrations of 3.9, 4.0 and 5.3 THz at the site, and 4.2 and 6.0 THz across the saddle)", "r²SCAN+rVV10": "3.9e5, 9.6e6, 3.7e8, 2.8e9", "PBEsol": "6.5e2, 5.8e4, 9.8e6, 1.7e8", "RPBE": "4.2e4, 1.6e6, 1.1e8, 1.1e9", "fastest_over_slowest": "5.9e2, 1.6e2, 38, 17"}, "exchange with a surface atom": {"prefactor": "3.4e12, 3.4e12, 3.4e12, 3.4e12 (assumed to be that for hopping in the easiest direction, so these rates may be tenfold off or more)", "r²SCAN+rVV10": "5.3e3, 3.1e5, 3.3e7, 4.3e8", "PBEsol": "6.9e5, 1.5e7, 5.2e8, 3.7e9", "RPBE": "1.7e7, 2.0e8, 3.2e9, 1.5e10", "fastest_over_slowest": "3.2e3, 6.2e2, 99, 35"}}, "routes_in_r²SCAN+rVV10": {"barrier for hopping, in the easiest direction": "Routes of this height span the whole plane. On the corrected potential one of them has 1 move, of 2.6 Å, and advances by (0.0, 2.6) Å.", "barrier for exchange with a surface atom": "On the corrected potential the Cu atom that is pushed out ends 3.9 Å from where the adatom was."}, "sites_and_saddles_in_r²SCAN+rVV10": {"lowest site": {"place": "a fourfold hollow", "nearest_neighbours_A": "2 Cu at 2.51, 2 Cu at 2.52", "height_over_the_clean_slab's_outermost_atom_A": 1.65, "most_displaced_atom_of_the_slab": "Cu, by 0.08 Å", "adatom's_Bader_charge_e": 0.97, "adatom's_Hirshfeld_moment_muB": 1.8, "cell's_moment_muB": 2.02, "change_in_the_work_function_eV": -0.73, "atoms_around_the_adatom_A": "Ti 0.00 0.00 0.00; Cu 1.33 1.33 -1.66; Cu -1.33 -1.33 -1.65; Cu 1.35 -1.36 -1.64; Cu -1.36 1.35 -1.64; Cu 0.00 0.00 -3.27"}, "saddle of the hop": {"energy_over_the_lowest_site_eV": 0.411, "place": "a bridge", "nearest_neighbours_A": "2 Cu at 2.36", "height_over_the_clean_slab's_outermost_atom_A": 1.72, "most_displaced_atom_of_the_slab": "Cu, by 0.22 Å", "adatom's_Bader_charge_e": 0.95, "adatom's_Hirshfeld_moment_muB": 1.88, "cell's_moment_muB": 2.09, "change_in_the_work_function_eV": -0.76, "adatom's_rough_share_of_the_motion_along_the_path": 0.95, "atoms_around_the_adatom_A": "Ti 0.00 0.00 0.00; Cu 1.47 0.00 -1.86; Cu -1.47 0.00 -1.85; Cu 1.28 2.51 -1.65; Cu 1.28 -2.51 -1.65; Cu -1.29 -2.51 -1.65; Cu -1.29 2.51 -1.65; Cu 0.00 1.30 -3.39; Cu 0.00 -1.30 -3.39"}, "saddle of the exchange": {"energy_over_the_lowest_site_eV": 0.521, "nearest_neighbours_A": "1 Cu at 2.41, 2 Cu at 2.42, 1 Cu at 2.66, 1 Cu at 2.68", "height_over_the_clean_slab's_outermost_atom_A": 1.05, "most_displaced_atom_of_the_slab": "Cu, by 1.32 Å, with its neighbours 2 Cu at 2.28, 1 Cu at 2.38, 1 Ti at 2.41, 1 Cu at 2.55 Å", "adatom's_Bader_charge_e": 1.12, "adatom's_Hirshfeld_moment_muB": 1.44, "cell's_moment_muB": 1.75, "change_in_the_work_function_eV": -0.3, "adatom's_rough_share_of_the_motion_along_the_path": 0.28, "atoms_around_the_adatom_A": "Ti 0.00 0.00 0.00; Cu -1.67 -1.68 -0.43; Cu -0.93 1.96 -1.08; Cu 1.96 -0.93 -1.08; Cu 1.74 1.74 -1.02; Cu 0.42 0.42 -2.62; Cu -2.10 0.37 -2.56; Cu 0.37 -2.10 -2.56; Cu -3.67 -0.75 -1.00; Cu -0.75 -3.67 -1.00; Cu -3.45 1.77 -1.05; Cu 1.77 -3.45 -1.05; Cu -2.17 -2.17 -2.70; Cu 0.47 3.04 -2.73; Cu 3.04 0.46 -2.73"}, "end of the exchange": {"nearest_neighbours_A": "1 Cu at 2.51, 1 Cu at 2.60, 2 Cu at 2.62, 1 Cu at 2.65, 1 Cu at 2.66, 1 Cu at 2.74, 2 Cu at 2.75", "height_over_the_clean_slab's_outermost_atom_A": 0.31, "most_displaced_atom_of_the_slab": "Cu, by 2.57 Å, with its neighbours 1 Cu at 2.35, 2 Cu at 2.42, 1 Ti at 2.51 Å", "place": "in the place of the atom that it pushed out", "adatom's_Bader_charge_e": 1.28, "adatom's_Hirshfeld_moment_muB": 1.21, "cell's_moment_muB": 1.63, "change_in_the_work_function_eV": -0.15, "atoms_around_the_adatom_A": "Ti 0.00 0.00 0.00; Cu -1.52 -1.52 1.28; Cu 1.21 1.21 -1.96; Cu 2.60 -0.09 -0.32; Cu -0.09 2.60 -0.32; Cu 1.19 -1.38 -1.93; Cu -1.38 1.19 -1.93; Cu -1.38 -1.38 -1.93; Cu -2.73 -0.09 -0.25; Cu -0.09 -2.73 -0.25; Cu 2.47 2.47 -0.29; Cu 2.48 -2.65 -0.29; Cu -2.66 2.48 -0.29; Cu -0.09 -0.09 -3.65; Cu -2.73 -2.73 -0.32"}}, "clean_surface": {"work_function_eV": {"r²SCAN+rVV10": 4.54, "PBEsol": 4.58, "RPBE": 4.27}, "top_layer's_d_band_centre_from_the_Fermi_level_eV": {"r²SCAN+rVV10": {"Cu": -2.43}}}, "free_atom": {"moment_muB": {"r²SCAN+rVV10": 4.0, "PBEsol": 4.0, "RPBE": 3.7}, "note": "Each is that method's lowest state, while the real atom has 2 unpaired electrons (by ASE's table)."}, "run_times": ["r²SCAN+rVV10 relaxation of a bulk metal in the DFT code (1 atoms): 8 s on 8 vCPUs (AMD EPYC).", "r²SCAN+rVV10 relaxation of a clean slab (80 atoms): 387 s on 16 vCPUs (AMD EPYC).", "search for sites and paths on the learned potential PET-MAD-S v1.6.0 (81 atoms): 181 s on 8 vCPUs (AMD EPYC).", "r²SCAN+rVV10 single points that steer the search in the DFT code, 4 runs (81 atoms): 284 to 754 s each on 16 vCPUs (AMD EPYC, AMD EPYC 9755, Intel Xeon).", "search for sites and paths on the learned potential PET-OMat-S v1.0.0, corrected to the DFT points so far, 3 runs (81 atoms): 109 to 245 s each on 8 vCPUs (AMD EPYC, Intel Xeon).", "r²SCAN+rVV10 points that settle a minimum, and its search for lower states, in the DFT code, 2 runs (81 atoms): 633 to 1,945 s each on 16 vCPUs (Intel Xeon).", "r²SCAN+rVV10 points that settle a saddle, and its search for lower states, in the DFT code, 2 runs (81 atoms): 915 to 977 s each on 16 vCPUs (Intel Xeon).", "r²SCAN+rVV10 single point of a clean slab, with the search for lower states, in the DFT code (80 atoms): 411 s on 16 vCPUs (AMD EPYC).", "r²SCAN+rVV10 states of a free atom in the DFT code (1 atoms): 146 s on 8 vCPUs (AMD EPYC).", "r²SCAN+rVV10 single points for the adatom's vibrations in the DFT code, 2 runs (81 atoms): 1,375 to 2,487 s each on 16 vCPUs (AMD EPYC 9755, Intel Xeon 6975P-C).", "PBEsol relaxation of a bulk metal in the DFT code (1 atoms): 7 s on 8 vCPUs (AMD EPYC).", "PBEsol relaxation of a clean slab, 2 runs (80 atoms): 22 to 308 s each on 16 vCPUs (AMD EPYC).", "PBEsol single point of a clean slab, with the search for lower states, in the DFT code (80 atoms): 300 s on 16 vCPUs (AMD EPYC).", "PBEsol states of a free atom in the DFT code (1 atoms): 24 s on 8 vCPUs (AMD EPYC).", "PBEsol points that settle a minimum, and its search for lower states, in the DFT code (81 atoms): 2,852 s on 16 vCPUs (Intel Xeon).", "PBEsol points that settle a saddle, and its search for lower states, in the DFT code, 2 runs (81 atoms): 639 to 831 s each on 16 vCPUs (AMD EPYC, Intel Xeon).", "RPBE relaxation of a bulk metal in the DFT code (1 atoms): 6 s on 8 vCPUs (AMD EPYC).", "RPBE relaxation of a clean slab, 2 runs (80 atoms): 18 to 238 s each on 16 vCPUs (AMD EPYC).", "RPBE single point of a clean slab, with the search for lower states, in the DFT code (80 atoms): 323 s on 16 vCPUs (AMD EPYC).", "RPBE states of a free atom in the DFT code (1 atoms): 65 s on 8 vCPUs (AMD EPYC).", "RPBE points that settle a minimum, and its search for lower states, in the DFT code (81 atoms): 1,586 s on 16 vCPUs (Intel Xeon).", "RPBE points that settle a saddle, and its search for lower states, in the DFT code, 2 runs (81 atoms): 585 to 1,021 s each on 16 vCPUs (Intel Xeon)."]}